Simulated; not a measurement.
{"formula": "ReP3", "space_group": "Pnma", "property": "relaxed structure and formation energy", "method": {"name": "r²SCAN", "program": "our DFT code", "known_error": "On compounds other than oxides and halides in our tests, it missed measured formation enthalpies by 0.06 eV per atom and volumes by 1.6% on average. Its competing phases and elements may have used one too. Put on one zero, their energies agreed within 0.13 meV per atom in nine of ten, but about one magnetic run in fifty ended in another state."}, "notes": ["A learned potential took the relaxation's first steps, and DFT finished it. No distortion of lower symmetry was looked for, except any that an order of spins or orbitals brings, so the crystal may be unstable against one.", "The values with spin–orbit coupling rest on a further run, with no atom moved. All the others leave it out. In our tests on six compounds, our DFT code and VASP differed by 0.01 eV per atom on average in the coupling's effect on the formation energy.", "The hull is built from a list of measured and predicted phases of these elements, in the same method. Most of those were relaxed by a learned potential and then loosely by DFT, which in a few left the potential's cell as it was.", "In our tests the cohesive energies of 22 transition metals missed by 0.4 eV per atom on average, and a compound carries its elements' errors in proportion.", "A label such as P1 counts that element's sites, in the structure's order.", "The formation energy is relative to hcp Re and black P (measured enthalpies usually start from red P or else from white P, which lies higher).", "Our list of phases has no other structure of this formula, so none was compared.", "Its two gaps alone don't show whether spin–orbit coupling has inverted the bands.", "With spin–orbit coupling a gap in r²SCAN is usually too narrow, unless the bands are inverted, so it needn't be nearer the real one than the gap without."], "caution": "Some of these results are doubtful; see the notes after them.", "values": {"formation_energy_eV_per_atom": -0.412, "energy_above_hull_meV_per_atom": 13, "cohesive_energy_eV_per_atom": 4.84, "band_gap_eV": 0.24, "gap_is_direct": true, "least_direct_gap_eV": 0.24, "density_g_per_cm3": 7.47, "volume_Å3_per_atom": 15.52, "magnetic_order": "none", "formation_energy_with_spin_orbit_eV_per_atom": -0.389, "band_gap_with_spin_orbit_eV": 0.11, "least_direct_gap_with_spin_orbit_eV": 0.11, "dimensions_of_bonding": 3, "is_polar": false, "nearest_neighbours_Å": {"P–P": 2.21, "Re–P": 2.35}, "neighbours": {"Re": "6 P at 2.35 to 2.46 Å and 2 Re at 3.15 Å [ReP₆ octahedron, angles 79 to 98°]", "P1": "3 P at 2.21 Å and 1 Re at 2.36 Å", "P2": "1 P at 2.23 Å and 3 Re (1 at 2.37 and 2 at 2.46 Å)", "P3": "2 P at 2.21 and 2.23 Å and 2 Re at 2.35 Å"}, "lowest_mixture_of_other_formulas": [{"formula": "Re2P5", "space_group": "P-1", "share_of_atoms": 0.583, "formation_energy_eV_per_atom": -0.444, "structure_is_from": "the Materials Project"}, {"formula": "ReP4", "space_group": "Pbca", "share_of_atoms": 0.417, "formation_energy_eV_per_atom": -0.399, "structure_is_from": "the Materials Project"}], "energy_above_that_mixture_meV_per_atom": 13}, "measured": ["Measured on ReP3 (phase not stated): density 7.3 g/cm³ (pycnometer)."], "structure": {"cell": {"a": 15.386, "b": 3.147, "c": 5.13}, "sites": [["Re", "4c", 0.1502, 0.25, 0.1505], ["P", "4c", 0.0129, 0.25, 0.3536], ["P", "4c", 0.2934, 0.25, 0.9789], ["P", "4c", 0.3821, 0.25, 0.323]], "relaxed_in": "r²SCAN", "before_relaxation": {"source": "a calculated one from the Materials Project", "space_group": "Pnma", "cell": {"a": 15.366, "b": 3.149, "c": 5.125}, "sites": [["Re", "4c", 0.15, 0.25, 0.1493], ["P", "4c", 0.0126, 0.25, 0.3539], ["P", "4c", 0.2934, 0.25, 0.9778], ["P", "4c", 0.382, 0.25, 0.3213]]}}, "notes_on_the_results": {"notes": ["With a gap as narrow as this crystal's, r²SCAN can put the wrong valley lowest, as it does in Ge.", "Through its 6 P, Re shares edges with 2 Re, and corners with 4 Re (Re–P–Re 126°).", "The relaxed crystal is itself among the listed phases, one from the Materials Project, and the Materials Project or the COD lists a sample in its space group.", "No moments survive from a start with parallel spins.", "The band gap is direct, at Γ.", "In r²SCAN, a gap as narrow as this crystal's is often half the real one, or less."]}, "run_times": {"relaxation_and_ground_state": ["Our DFT code, r²SCAN single point, 5 runs (16 atoms): from 8 s (48 k-points, light settings) to 14 s (144 k-points) on 4 vCPUs, summing to 51 s.", "Our DFT code, r²SCAN relaxation (16 atoms, 80 k-points, 8 steps): 12 s on 16 vCPUs (Intel Xeon).", "Our DFT code, r²SCAN single point with band energies (16 atoms, 100 k-points, bands at 130 k-points): 8 s on 16 vCPUs (AMD EPYC).", "Our DFT code, r²SCAN single point with band energies (16 atoms, 100 k-points, bands at 5 k-points): 14 s on 4 vCPUs (Intel Xeon).", "Our DFT code, r²SCAN+SOC single point with band energies (16 atoms, 48 k-points, bands at 13 k-points): 27 s on 4 vCPUs (AMD EPYC).", "Our DFT code, r²SCAN+SOC single point with band energies (16 atoms, 48 k-points, with a search for the band edges over many further k-points): 12 s on 16 vCPUs (Intel Xeon).", "Together these used 15 vCPU-minutes."]}}